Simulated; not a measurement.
{"formula": "Fe3NiRh2", "space_group": "Cmmm", "property": "relaxed structure and formation energy", "method": {"name": "r²SCAN", "program": "dft", "known_error": "On magnetic metals in our tests, it missed measured formation enthalpies by 0.08 eV per atom and volumes by 2% on average. Its competing phases and elements may have used any of our builds. Put on one zero, their energies agreed within 0.13 meV per atom in nine of ten, but about one magnetic run in fifty ended in another state."}, "notes": ["A learned potential took the relaxation's first steps, and DFT finished it. No distortion of lower symmetry was looked for, except any that an order of spins or orbitals brings, so the crystal may be unstable against one.", "The hull is built from a list of measured and predicted phases of these elements, in the same method. Most of those were relaxed by a learned potential and then loosely by DFT, which in a few left the potential's cell as it was.", "In our tests the cohesive energies of 22 transition metals missed by 0.4 eV per atom on average, and a compound carries its elements' errors in proportion.", "The states at the Fermi level are averaged over about 0.1 eV.", "A label such as Fe1 counts that element's sites, in the structure's order.", "The formation energy is relative to ferromagnetic bcc Fe, ferromagnetic fcc Ni and fcc Rh.", "Our list of phases has no other structure of this formula, so none was compared.", "r²SCAN puts the magnetic metals Cr, Fe and Co too low in energy beside many of their compounds, so one that has been made can seem unstable, most of all where that element is among its competing phases. In our tests, the formation energies of CoSb, Co₂P, Zr₂Co, HfCo₂, FeGe, FeSi and Cr₃Si lay about 0.1 to 0.2 eV per atom above measured ones, but those of Pt's alloys with Cr or Fe (CrPt₃, FePt, FePt₃ and Fe₃Pt) lay about as far below.", "The calculation leaves out spin–orbit coupling, which is strong on Rh, and can change or remove the moments, and with them the order and any gap.", "r²SCAN can give a metal moments that are too large, or that the real one lacks, and can choose the wrong order."], "caution": "Some of these results are doubtful; see the notes after them.", "structure": {"cell": {"a": 4.031, "b": 12.085, "c": 6.325}, "sites": [["Fe", "4k", 0, 0, 0.247], ["Fe", "8n", 0, 0.3303, 0.2434], ["Ni", "4i", 0, 0.1689, 0], ["Rh", "2b", 0.5, 0, 0], ["Rh", "2c", 0.5, 0, 0.5], ["Rh", "4j", 0, 0.1665, 0.5]], "relaxed_in": "r²SCAN", "before_relaxation": {"source": "a calculated one from the Alexandria database", "space_group": "Cmmm", "cell": {"a": 3.759, "b": 11.305, "c": 7.187}, "sites": [["Fe", "4k", 0, 0, 0.2444], ["Fe", "8n", 0, 0.3303, 0.2406], ["Ni", "4i", 0, 0.17, 0], ["Rh", "2b", 0.5, 0, 0], ["Rh", "2c", 0.5, 0, 0.5], ["Rh", "4j", 0, 0.1668, 0.5]]}}, "values": {"formation_energy_eV_per_atom": -0.123, "energy_above_hull_meV_per_atom": 79, "cohesive_energy_eV_per_atom": 5.05, "band_gap_eV": 0.0, "states_at_fermi_level_per_eV_per_atom": 0.82, "unenhanced_sommerfeld_coefficient_mJ_per_K2_per_mol_of_atoms": 1.93, "density_g_per_cm3": 9.32, "volume_Å3_per_atom": 12.84, "magnetic_order": "ferromagnetic", "kind_of_order_is_decided_in_this_method": true, "net_moment_μB_per_formula_unit": 12.47, "dimensions_of_bonding": 3, "is_polar": false, "nearest_neighbours_Å": {"Fe–Ni": 2.48, "Fe–Rh": 2.55}, "neighbours": {"Fe1": "6 Rh (2 at 2.55 and 4 at 2.57 Å), 2 Ni at 2.57 Å and 4 Fe at 2.88 Å", "Fe2": "3 Ni (1 at 2.48 and 2 at 2.54 Å), 5 Rh (2 at 2.56, 2 at 2.59 and 1 at 2.62 Å) and 4 Fe (2 at 2.80 and 2 at 2.88 Å)", "Ni": "8 Fe (2 at 2.48, 4 at 2.54 and 2 at 2.57 Å), 2 Ni at 2.81 Å and 2 Rh at 2.87 Å", "Rh1": "8 Fe (4 at 2.55 and 4 at 2.56 Å) and 4 Ni at 2.87 Å", "Rh2": "8 Fe (4 at 2.57 and 4 at 2.62 Å) and 4 Rh at 2.85 Å", "Rh3": "8 Fe (2 at 2.56, 2 at 2.57 and 4 at 2.59 Å) and 4 Rh at 2.85 Å"}, "lowest_mixture_of_other_formulas": [{"formula": "Fe9Rh7", "space_group": "Pm-3m", "share_of_atoms": 0.667, "formation_energy_eV_per_atom": -0.226, "structure_is_by_analogy": true}, {"formula": "FeNi3", "space_group": "Pm-3m", "share_of_atoms": 0.222, "formation_energy_eV_per_atom": -0.13, "structure_is_from": "the Materials Project"}, {"formula": "Fe5Rh3", "space_group": "Cmmm", "share_of_atoms": 0.111, "formation_energy_eV_per_atom": -0.212, "structure_is_from": "Alexandria"}], "energy_above_that_mixture_meV_per_atom": 79}, "notes_on_the_results": {"notes": ["The crystal's relaxation moved far from the starting structure."]}, "run_times": {"relaxation_and_ground_state": ["The learned potential PET-OMat, first guess at the structure, which DFT may not use (12 atoms): 8 s on 4 vCPUs (AMD EPYC).", "r²SCAN single point, 2 runs (12 atoms): 15 s (72 k-points, spin-polarised) and 16 s (288 k-points, light settings) on 4 vCPUs (AMD EPYC).", "r²SCAN single point, 37 runs (spin-polarised): from 10 s (12 atoms, 288 k-points, light settings) to 2.3 min (48 atoms, 144 k-points) on 16 vCPUs, summing to 17 min.", "r²SCAN relaxation, 6 runs (spin-polarised): from 15 s (12 atoms, 216 k-points, 4 steps) to 7.7 min (48 atoms, 72 k-points, 19 steps) on 16 vCPUs (AMD EPYC), summing to 12 min.", "r²SCAN single point with band energies (12 atoms, 540 k-points, bands at 244 k-points, spin-polarised): 37 s on 16 vCPUs (AMD EPYC).", "Together these used 7.9 vCPU-hours."]}}